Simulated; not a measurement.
{"formula": "BeSnAsP", "space_group": "Cc", "property": "surface energy and band edges", "of": {"face": "(2 0 -1)", "terminations": ["P, with Sn at 0.15 Å beneath it as cut", "As, with Be at 0.16 Å beneath it as cut"]}, "method": {"name": "r²SCAN on a slab, with HSE06 for the band edges that are marked so", "program": "dft", "known_error": "In our tests on ten faces, ionisation energies were on average 0.4 eV off in HSE06 and 0.8 in r²SCAN, and up to 1.1 and 1.7 too low (MgO), and seven faces' affinities 0.3 and 0.4 eV off on average, and up to 0.9 and 1.2; the surface energy is untested."}, "notes": ["The band edges are the crystal's own, and leave out the face's states in the gap, which either side may hold.", "The cut breaks 2.3 Be–As (2.28 Å), 2.3 Be–P (2.20 Å), 2.3 Sn–As (2.60 Å) and 2.3 Sn–P (2.53 Å) bonds per nm², for the two new faces together.", "The slab's two sides differ, so its energy and stress are their means, and any pair of numbers is in the order of the terminations.", "The slab is bare and stoichiometric. A learned potential (PET-OMat) chose its cut and starting positions, from which r²SCAN relaxed it, with its middle held. A reconstruction may have been missed.", "The values leave out spin–orbit coupling."], "values": {"mean_surface_energy_J_per_m2": 0.91, "ionisation_energy_eV": [5.32, 5.04], "electron_affinity_eV": [4.31, 4.03], "ionisation_energy_hse06_eV": [5.5, 5.21], "electron_affinity_hse06_eV": [4.11, 3.82], "empty_surface_states_below_conduction_bottom_eV": 0.52, "mean_tensile_surface_stress_averaged_over_directions_N_per_m": 0.5, "outer_atoms_move_out_from_slab_middle_A": [{"P": 0.03}, {"As": 0.1}]}, "structure": {"cell": {"a": 7.8, "b": 7.793, "c": 6.754, "beta": 125}, "sites": [["Be", "4a", 0, 0.1161, 0], ["Sn", "4a", 0.0118, 0.3711, 0.4994], ["As", "4a", 0.354, 0.152, 0.2493], ["P", "4a", 0.406, 0.4002, 0.7498]], "relaxed_in": "r²SCAN", "starting_structure": "a calculated one from the Open Quantum Materials Database", "slab": {"atoms": 40, "thickness_A": 19.5, "surface_cell": {"a": 6.77, "b": 6.77, "gamma": 109.7}}}, "ground_state": {"method": "r²SCAN", "program": "dft", "energy_above_hull_meV_per_atom": 5, "magnetic_order": "none"}, "notes_on_the_results": {"notes": ["The remaining notes are on the crystal's structure and ground state.", "At its size, the gap in r²SCAN is typically 20 to 40% too narrow, by our tests, and can be under half the real one."]}, "run_times": {"this_property": ["The learned potential PET-OMat, first guess at the structure, which DFT may not use (8 atoms): 10 s on 4 vCPUs (AMD EPYC).", "The learned potential PET-OMat, screening and relaxations of candidate slabs, 5 runs (at most 128 atoms): from 55 s (1 face) to 3.6 min (13 faces) on 16 vCPUs, summing to 7.6 min.", "r²SCAN relaxation in a fixed cell (24 atoms, 9 k-points, cell with vacuum, 5 steps): 21 s on 16 vCPUs (AMD EPYC).", "r²SCAN single point (24 atoms, 25 k-points, cell with vacuum): 20 s on 16 vCPUs (AMD EPYC).", "r²SCAN single point, 3 runs (8 atoms): from 18 s (225 k-points) to 67 s (1,120 k-points) on 4 vCPUs, summing to 1.9 min.", "r²SCAN relaxation in a fixed cell, 7 runs (cell with vacuum): from 18 s (24 atoms, 9 k-points, 5 steps) to 54 s (64 atoms, 8 k-points, 7 steps) on 16 vCPUs (AMD EPYC), summing to 4.0 min.", "r²SCAN single point, 18 runs: from 12 s (16 atoms, 126 k-points) to 93 s (40 atoms, 80 k-points, cell with vacuum) on 16 vCPUs (AMD EPYC), summing to 11 min.", "r²SCAN single point, 7 runs: from 7 s (8 atoms, 63 k-points) to 23 s (24 atoms, 9 k-points, cell with vacuum) on 4 vCPUs (AMD EPYC), summing to 1.8 min.", "r²SCAN single point with band energies, 4 runs (cell with vacuum): from 51 s (40 atoms, 25 k-points, bands at 20 k-points) to 2.4 min (64 atoms, 18 k-points, bands at 22 k-points) on 16 vCPUs (AMD EPYC), summing to 5.0 min.", "r²SCAN single point with band energies, 2 runs (8 atoms, bands at 1 k-point): 8 s (45 k-points) and 12 s (100 k-points) on 4 vCPUs (AMD EPYC).", "HSE06 single point with band energies (8 atoms, 100 k-points, bands at 4 k-points): 31 s on 16 vCPUs (AMD EPYC).", "HSE06 single point, 4 runs (cell with vacuum): from 37 s (24 atoms, 9 k-points) to 2.0 min (48 atoms, 6 k-points) on 16 vCPUs (AMD EPYC), summing to 3.9 min.", "Together these used 9.0 vCPU-hours.", "These runs were for 6 cuts of its faces together."]}}